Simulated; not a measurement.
{"formula": "BaTcH9", "space_group": "P6_3/mmc", "property": "refractive index and optical absorption", "method": {"name": "r²SCAN by independent particles, moved to HSE06's gap, without excitons, local fields, phonons or spin–orbit coupling", "program": "dft", "known_error": "In our tests on 54 crystals with direct gaps over 1.2 eV, it missed the refractive index measured below the gap by 3% on average, while Abbe numbers were about a quarter too high, and absorption near the edge was often only half the measured."}, "notes": ["The remaining notes are on the crystal's structure and ground state.", "The gap in r²SCAN is typically 20 to 30% too narrow, by our tests."], "caution": "Some of these results are doubtful; see the notes after them.", "structure": {"cell": {"a": 5.207, "c": 9.653}, "sites": [["Ba", "2a", 0, 0, 0], ["Tc", "2c", "1/3", "2/3", 0.25], ["H", "6h", 0.1515, 0.303, 0.25], ["H", "12k", 0.466, 0.932, 0.1276]], "relaxed_in": "r²SCAN", "starting_structure": "a guess, made by putting other elements into another crystal's structure, and relaxing or resizing it with learned potentials"}, "values": {"refractive_index_at_long_wavelengths": 1.95, "electronic_permittivity": 3.81, "refractive_index_at_589_nm": 2.0, "refractive_index_at_589_nm_by_polarisation": {"across c": 1.98, "along c": 2.04}, "birefringence_at_long_wavelengths": 0.059, "birefringence_at_589_nm": 0.068, "abbe_number": 29, "onset_of_direct_absorption_at_1_per_μm_eV": 4.94, "onset_above_band_gap_eV": 0.44, "onset_of_direct_absorption_at_10_per_μm_eV": 5.46, "direct_absorption_at_589_nm_per_μm": 0, "efficiency_of_an_ideal_solar_cell_0.5_μm_thick_by_direct_absorption_percent": 0.0}, "ground_state": {"method": "r²SCAN", "program": "dft", "energy_above_hull_meV_per_atom": 0, "magnetic_order": "none"}, "notes_on_the_results": {"notes": ["Every transition is moved up by 0.66 eV, which makes the least direct gap 4.50 eV, as in HSE06. That is also its band gap.", "The transition across r²SCAN's least direct gap, at Γ, is forbidden or nearly so: its Kane energy 2|p|²/m is under 0.01 eV. The first transition at that point whose mean Kane energy is 1 eV or more lies 1.27 eV higher.", "Direct absorption that is under 1 per μm, but can still matter in a thick piece, begins at the least direct gap of 4.50 eV.", "Some polarisation reaches 1 per μm at 4.90 eV, and at 5.28 eV all of them do, a spread of 0.38 eV. By axis, it is first reached at 5.28 eV across c and 4.90 eV along c.", "Up to 12 eV, the mean ε₂, smoothed by 0.1 eV, has peaks of 6.1 at 6.5 eV, 5.3 at 8.5 eV, 5.5 at 9.2 eV and 5.1 at 10.1 eV.", "Spin–orbit coupling, which is left out, narrows the band gap by 0.07 eV, and may move the onsets by as much.", "The onsets share the error of HSE06's gap. In our tests on crystals other than halides to which it gave 4 to 6 eV, HSE06 missed 14 measured band gaps by 0.4 eV on average, nearly always too narrow, and 28 edges of absorption by as much, either way."]}, "run_times": {"this_property": ["HSE06 single point with band energies (22 atoms, 32 k-points, bands at 1 k-point): 11 s on 16 vCPUs (Intel Xeon).", "r²SCAN single point with independent-particle optics (22 atoms, 81 k-points, 109 bands, k·p interpolation between the k-points): 50 s on 4 vCPUs (Intel Xeon).", "r²SCAN single point with independent-particle optics (22 atoms, 81 k-points, 1 k-point for the optics, 55 empty bands): 13 s on 4 vCPUs (Intel Xeon).", "Together these used 7.1 vCPU-minutes."]}}